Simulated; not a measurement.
{"formula": "SrTeSe2", "space_group": "Pm", "property": "piezoelectric response", "method": {"name": "r²SCAN+rVV10, from the Berry phases and stresses of strained cells, the Born charges and the vibrations at Γ, at 0 K, with the response to a field in r²SCAN", "program": "dft", "known_error": "In our tests of r²SCAN on three crystals like wurtzite, d₃₃ was 2 to 20% from the measured one, and a soft crystal's coefficients, or those whose electrons' and atoms' parts largely cancel, can be much further off."}, "notes": ["The coefficients are the independent ones of one domain, in Voigt's notation, with x along a and y in the plane of a and b. e is for a held strain, and d for a free crystal. Both change sign in the inverted crystal.", "The values leave out spin–orbit coupling.", "The remaining notes are on the crystal's structure and ground state.", "Without spin–orbit coupling, a narrow gap in r²SCAN+rVV10 of a compound of Sb, Te, Hg or Tl can be too wide as well as too narrow.", "With spin–orbit coupling a gap in r²SCAN+rVV10 is usually too narrow, so it needn't be nearer the real one than the gap without."], "structure": {"cell": {"a": 4.434, "b": 7.746, "c": 7.077, "beta": 92.34}, "sites": [["Sr", "1a", 0, 0, 0], ["Sr", "1b", 0.0126, 0.5, 0.3013], ["Te", "1a", 0.2559, 0, 0.4734], ["Te", "1b", 0.3258, 0.5, 0.8731], ["Se", "2c", -0.0094, 0.25, 0.6492], ["Se", "2c", 0.5133, 0.2546, 0.1405]], "relaxed_in": "r²SCAN+rVV10", "starting_structure": "a calculated one from the Alexandria database"}, "values": {"largest_longitudinal_e_C_per_m2": 1.12, "largest_longitudinal_d_pC_per_N": 28.3, "largest_shear_d_pC_per_N": 72.2, "size_of_hydrostatic_d_pC_per_N": 19.8, "largest_longitudinal_g_mV_m_per_N": 115, "largest_thickness_coupling_k2_percent": 5.9, "largest_shear_thickness_coupling_k2_percent": 10.6, "largest_clamped_film_e31f_C_per_m2": 1.11, "largest_harvesting_figure_GPa": 3.4, "e_C_per_m2": {"e11": 0.07, "e12": -0.03, "e13": -0.02, "e15": -0.12, "e24": 0.7, "e26": 0.25, "e31": 0.41, "e32": 1.15, "e33": 0.56, "e35": -0.58}, "d_pC_per_N": {"d11": 1.8, "d12": -0.5, "d13": -0.2, "d15": -14.1, "d24": 21.6, "d26": 12.1, "d31": 3.7, "d32": 12.0, "d33": 4.1, "d35": -71.9}, "elastic_constants_GPa": {"C11": 47.5, "C12": 15.8, "C13": 16.9, "C22": 84.0, "C23": 30.3, "C33": 57.2, "C44": 32.6, "C55": 8.3, "C66": 20.5, "C15": 0.4, "C25": 0.6, "C35": 1.4, "C46": 0.1}}, "ground_state": {"method": "r²SCAN+rVV10", "program": "dft", "energy_above_hull_meV_per_atom": 56, "magnetic_order": "none"}, "notes_on_the_results": {"notes": ["The longitudinal e is largest in size along (x, y, z) = (−0.09, 0.73, 0.68), at +1.12 C/m². Of that, −0.17 comes from the electrons with the atoms held, and +1.29 from the atoms' shifts.", "A plate's most nearly longitudinal thickness vibration has a coupling k² of up to 5.9%, with the plate's normal along (x, y, z) = (−0.64, 0.00, 0.77). Along it, the static permittivity with the cell held is 22.4, and the stiffness against stretching is 42 GPa. A shear thickness vibration's k² is up to 10.6%, with the normal along (x, y, z) = (−0.01, 0.00, 1.00). Its motion is along (x, y, z) = (1.00, 0.00, 0.00), with an e of 0.58 C/m² in size and a stiffness at zero field of 8.3 GPa. The static permittivity along that normal is 39.3.", "In a film that its substrate holds in the plane, the transverse coefficient e₃₁,f, which is the charge on its faces for a stretch in the plane, is up to 1.11 C/m² in size, with the film's normal along (x, y, z) = (0.32, 0.24, 0.92). With that normal, e₃₁,f is +1.11 C/m² for a stretch along (x, y, z) = (0.69, 0.60, −0.40), against +0.60 for one across that. Of the +1.11, +0.35 comes from the electrons with the atoms held, and +0.76 from the atoms' shifts, to which the vibration at 41 cm⁻¹ (49% Se, 30% Te and 22% Sr, by kinetic energy) gives +0.44. The harvesting figure e₃₁,f²/ε is up to 3.4 GPa, with the normal along (x, y, z) = (0.44, 0.20, 0.88), where e₃₁,f is 1.09 C/m² in size and the film's relative permittivity is 39.1.", "In size, the largest longitudinal d is 28.3 pC/N, along (x, y, z) = (0.62, 0.00, 0.79). The largest voltage coefficient g of a plate with electrodes on its faces, which is d over the free crystal's permittivity, both along its normal, is 115 mV m/N, along (x, y, z) = (−0.71, 0.00, 0.70). The largest shear coefficient of any cut is 72.2 pC/N in size, with the field along (x, y, z) = (0.04, 0.00, 1.00), and the shear in a plane that contains the field. The hydrostatic coefficient, which is the polarisation that an equal pressure on all sides gives, is 19.8 pC/N in size."]}, "run_times": {"this_property": ["r²SCAN+rVV10 finite-difference Γ-point phonons with their ground state (8 atoms, 90 k-points): 2.2 min on 16 vCPUs (Intel Xeon).", "r²SCAN DFPT permittivity and Born charges with their ground state (8 atoms, 90 k-points, 420-point k-mesh for the density and further k-points of its own for the field's response): 77 s on 16 vCPUs (AMD EPYC).", "r²SCAN+rVV10 single point with Berry-phase polarisation, 9 runs (8 atoms, 420 k-points): 19 to 56 s each on 16 vCPUs, summing to 4.7 min.", "Together these used 2.2 vCPU-hours."]}}